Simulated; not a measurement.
{"formula": "MnNi9Sb2", "space_group": "P4/mmm", "property": "magnetic moments under pressure", "method": {"name": "r²SCAN, from cells of slightly less and more volume with the shape and atoms relaxed, at 0 K", "program": "dft", "known_error": "In our tests of r²SCAN on three strongly magnetic metals, the net moment's fall with pressure was within 12% of the measured one in two of them, but three times too small in YFe₂, and in 29 crystals whose d ln m/d ln V was 1 or more, another meta-GGA found no magnetic order in half, and typically differed by a factor of two in the rest."}, "notes": ["The values leave out spin–orbit coupling.", "The remaining notes are on the crystal's structure and ground state.", "r²SCAN can give a metal moments that are too large, or that the real one lacks, and can choose the wrong order."], "caution": "The crystal's structure or ground state is in some doubt; see the notes after the results.", "values": {"log_moment_slope_with_log_volume": 1.28, "hydrostatic_bulk_modulus_GPa": 183}, "structure": {"cell": {"a": 3.661, "c": 10.876}, "sites": [["Mn", "1a", 0, 0, 0], ["Ni", "1c", 0.5, 0.5, 0], ["Ni", "2e", 0, 0.5, 0.5], ["Ni", "2h", 0.5, 0.5, 0.3327], ["Ni", "4i", 0, 0.5, 0.1578], ["Sb", "2g", 0, 0, 0.3267]], "relaxed_in": "r²SCAN", "starting_structure": "a calculated one from the Alexandria database"}, "ground_state": {"method": "r²SCAN", "program": "dft", "energy_above_hull_meV_per_atom": 25, "magnetic_order": "ferromagnetic", "kind_of_order_is_decided_in_this_method": false}, "notes_on_the_results": {"notes": ["With 2% less and more volume (steps of 0.02 in ln V), and the shape and atoms relaxed, in the same magnetic order, the pressure changes by +3.83 and −3.47 GPa, which is a bulk modulus of 183 GPa. Each 1% of volume changes a by 0.31% and c by 0.37%.", "The integral of the spin density's size, which is 0.67 μB per atom, changes by −2.62% when squeezed and by +2.51% when stretched, so d ln m/d ln V is 1.28. The net moment changes by −0.041 and +0.047 μB per formula unit.", "The remaining notes are on the crystal's structure and ground state.", "The magnetic order is undecided, since the lowest states are too close to rank with confidence."]}, "run_times": {"this_property": ["r²SCAN relaxation in a fixed cell, 7 runs (12 atoms, 588 k-points, spin-polarised): from 14 s (1 step) to 47 s (3 steps) on 16 vCPUs, summing to 4.2 min."]}}